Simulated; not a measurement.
{"material": "rutile TiO₂ with 1 Si for Ti in 8 formula units, as a (110) film at −2% biaxial strain", "wanted": "its permittivity, soft modes and gap, as a capacitor's dielectric", "series": ["rutile TiO₂ with 1 M for Ti in 8 formula units, as a (110) film at −2% biaxial strain: M changes", "rutile TiO₂ with 1 Si for Ti in 8 formula units, as a (hkl) film at −2% biaxial strain: the film's plane changes", "rutile TiO₂ with 1 Si for Ti in 8 formula units, as a (110) film under biaxial strain: the strain changes"], "method": "Plane-wave PAW DFT in VASP 6.6.1 (a patched build, r10), at 0 K and without spin, in a neutral periodic cell, Ti₇SiO₁₆. It has a cutoff of 600 eV, mostly the GW potentials, a correction for Pulay stress, and 16 k-points, moved a quarter of a step off Γ. The learned potential PET-MAD searched for distortions from 33 shaken starts, and PBEsol relaxed its lowest minimum. Each functional relaxed the atoms and the lattice itself, and went on downhill wherever a vibration at Γ was unstable, alone or with a strain, whose stiffness was taken from the learned potential. So only distortions with this cell's period were tried. The film is a bulk cell with no surfaces, which can stretch and shear out of its plane. Its strain is counted from the stress-free cell's lattice in the same functional, with the shear that its dopants' order gives it, and is positive in tension. Force constants are by central differences: along all 69 directions in PBEsol, and along the soft and polar ones (8 in r²SCAN+rVV10 and 8 in the LDA) in the others, with PBEsol's between the rest. Optical permittivities and Born charges are by perturbation theory, which VASP doesn't have for meta-GGAs. So each permittivity that is labelled r²SCAN+rVV10 has that functional's structure and forces, but PBEsol's optical part and Born charges on that structure. For fields of 1 MV/cm, the atoms are relaxed at fixed strain under the field's forces on their zero-field Born charges, with the symmetry that the field leaves. Gaps are on a finer mesh through Γ. A hybrid's is for the r²SCAN+rVV10 structure, as PBEsol's gap there plus the hybrid's change from it on a coarse mesh. The dielectric-dependent hybrid is PBE0 with its share of exact exchange set to 1 over PBEsol's mean optical permittivity there.", "definitions": "Permittivities are relative and at fixed strain, for one domain with classical ions at 0 K, and have no part from moving walls, hopping defects or carriers. a, b and c are the conventional axes of the ideal rutile structure, as this cell deforms them. Where it shears them, values along a, b and c are along the three perpendicular directions that lie nearest to them. A mean is a third of the trace. A numerical range is for every force constant being 0.1 eV/Å² stiffer or softer, and a permittivity is given as over a value where a direction that carries a dipole is too flat to resolve. The permittivity between two fields is the change in electric displacement over the change in field, each applied to the relaxed cell. An axis's soft mode is the lowest transverse vibration that gives at least a tenth of the ions' permittivity along it, or else the one that gives most. Where several give about a tenth, a slight change in the forces can change which that is. Even with no strain, a film's plane can split equal vibrations, and so their share. A negative frequency is an imaginary one. A polar distortion is one that allows a polarisation which the ions on their ideal sites wouldn't, and may be only a dopant's off-centring. Shifts are from the nearest ideal sites, less the anions' mean shift. Their polarisation has no part from the electrons, and includes that of the atoms that move around a dopant or vacancy, which isn't ferroelectricity. Space groups hold within 0.012 Å, and coordinations are Hoppe's effective ones. A cell's framework is the bonds of the cations on Ti's sites, up to 1.3 times each one's mean length. The cell counts as its phase while it keeps most of the ideal framework's bonds, gains few others, and keeps roughly its shape, so it may be tilted, distorted, or rebuilt around a dopant.", "known_errors": ["Against measurements, where the first method is judged by marks that were set beforehand. In these checks alone, a cell with any polar distortion counts as having a 1/ε of 0, since none of the measured crystals is ferroelectric.", "1/ε of rutile, anatase, SnO₂ and GeO₂ at room temperature, in r²SCAN+rVV10, PBEsol and the LDA: 7 values are off by a mean 27%, 31% and 21%, or with signs −23%, −31% and −19% (mark 20%). That misses.", "1/ε of rutile, titanates and BaZrO₃ under 50 K, in r²SCAN+rVV10, PBEsol and the LDA: 6 values are off by a mean 32%, 49% and 31%, or with signs −27%, −49% and −2.7% (mark 20%). That misses.", "1/ε between undoped oxides or their axes, in r²SCAN+rVV10, PBEsol and the LDA: 20 changes are off by 23%, 24% and 26% of their mean size (mark 50%); the sign is right in 20, 20 and 20 of 20 (mark 80%). That passes. Scored again afterwards, with each polar cell's own permittivity: 20 changes are off by 24%, 26% and 26% of their mean size; the sign is right in 20, 19 and 20 of 20.", "1/ε with doping or alloying, in rutile, perovskites and MgO, where Al in rutile has only a sign, in r²SCAN+rVV10, PBEsol and the LDA: 7 changes are off by 132%, 122% and 136% of their mean size (mark 50%); the sign is right in 8, 5 and 7 of 10 (mark 80%). That misses. Scored again afterwards, with each polar cell's own permittivity: 7 changes are off by 62%, 72% and 63% of their mean size; the sign is right in 8, 6 and 7 of 10.", "Anatase's soft mode under strain, with no measurement on strained rutile, in r²SCAN+rVV10, PBEsol and the LDA: 3 changes are off by 113%, 121% and 62% of their mean size (mark 50%); the sign is right in 3, 3 and 3 of 3 (mark 100%). That misses.", "SrTiO₃'s permittivity between ±1 MV/cm at room temperature, from a fit that is probably extrapolated, and which of two directions in rutile a field lowers more, in r²SCAN+rVV10, PBEsol and the LDA: 1 value is off by 39%, 54% and 17%, or with signs 39%, 54% and 17% (mark 30%); the sign is right in 1, 1 and 1 of 1 (mark 100%). That misses.", "Undoped oxides' soft modes at room temperature, in r²SCAN+rVV10, PBEsol and the LDA: 11 values are off by a mean 17%, 27% and 15%, or with signs −14%, −27% and −9% (mark 15%). That misses.", "Lattice constants from rutile to RuO₂, IrO₂ and SnO₂, in r²SCAN+rVV10, PBEsol and the LDA: 6 changes are off by 10%, 17% and 16% of their mean size (mark 20%); the sign is right in 6, 6 and 6 of 6 (mark 100%). That passes.", "Undoped oxides' lattice constants at room temperature, in r²SCAN+rVV10, PBEsol and the LDA: 12 values are off by a mean 0.2%, 0.3% and 1.2%, or with signs −0.2%, −0.3% and −1.2% (mark 0.5%). That passes.", "Undoped oxides' optical permittivity, which for the first method is PBEsol's on its structure, in r²SCAN+rVV10, PBEsol and the LDA: 7 values are off by a mean 15%, 16% and 15%, or with signs 15%, 16% and 15% (mark 10%). That misses.", "Undoped oxides' gaps, mostly optical ones, in HSE06, the dielectric-dependent hybrid, r²SCAN+rVV10, PBEsol and the LDA: 18 values are off by a mean 8%, 6%, 29%, 42% and 40%, or with signs −2.6%, 3.0%, −29%, −42% and −40% (mark 10%); 11 changes are off by 38%, 20%, 38%, 48% and 43% of their mean size (mark 50%); the sign is right in 10, 11, 10, 9 and 10 of 11 (mark 80%). That passes.", "Undoped rutile TiO₂ is much too soft here. Its permittivity in r²SCAN+rVV10 is about 270 along a and 440 along c, against a measured 90 and 167 at room temperature, and 115 and 251 at 4 K (Samara and Peercy). So it probably turns polar too readily with strain or dopants. In PBEsol even the stress-free crystal distorts, by its vibration at (½, ½, ¼), which the real one doesn't.", "A ferroelectric cell's permittivity is that of one frozen domain. So a dopant or strain that makes it more polar can lower it here, and yet raise it at room temperature, by bringing the Curie point nearer. No such permittivity has a check against measurements.", "A finer k-mesh moved a soft mode's force constant by up to 0.1 eV/Å² in rutile, anatase and SrTiO₃, which is about 3% of a permittivity of 100, and 30% of one of 1,000. Equivalent axes can differ by as much. Four cases were repeated whole on finer meshes, which moved their gaps by under 1%.", "In the first 63 repeats in Quantum ESPRESSO, with other potentials, PBEsol's 1/ε differed by a median 3%. Soft crystals differed more: KTaO₃'s permittivity was about 330 here and 2,500 there, and BaO's 109 and 75.", "A doped cell is one arrangement, and not an average over them. So the arrangement, and the cell's shape, can decide the sign of a change, and of a trend with the share.", "The learned potential slightly favours polar forms. Of the first 135 cells that were searched again from another seed, two ended lower, by 1 and 4 meV per formula unit. "], "static_permittivity_normal_to_the_film": {"r²SCAN+rVV10": 66.2, "PBEsol": 64.2, "LDA": 59.2}, "static_permittivity_along_a_b_c": {"r²SCAN+rVV10": [52.7, 52.7, 55.3], "PBEsol": [52.5, 52.5, 59.0], "LDA": [49.2, 49.2, 56.2]}, "mean_static_permittivity": {"r²SCAN+rVV10": 53.5, "PBEsol": 54.7, "LDA": 51.6}, "principal_static_permittivities": {"r²SCAN+rVV10": [39.1, 55.2, 66.3], "PBEsol": [40.8, 58.9, 64.3], "LDA": [39.2, 56.0, 59.4]}, "optical_permittivity_along_a_b_c": {"PBEsol on the r²SCAN+rVV10 structure": [6.39, 6.39, 7.69], "PBEsol": [6.29, 6.29, 7.64], "LDA": [6.48, 6.48, 7.76]}, "normal to the film": {"static_permittivity's_numerical_range": {"r²SCAN+rVV10": [63.1, 69.9], "PBEsol": [61.0, 68.1], "LDA": [57.1, 61.6]}, "permittivity_between_fields_of_±1_MV_per_cm": {"r²SCAN+rVV10": 66.3, "PBEsol": 64.4, "LDA": 59.5}, "polarisation_gained_in_each_field_uC_per_cm2": {"r²SCAN+rVV10": [5.78, 5.78], "PBEsol": [5.61, 5.61], "LDA": [5.18, 5.18]}, "energy_stored_in_each_field_J_per_cm3": {"r²SCAN+rVV10": [2.88, 2.88], "PBEsol": [2.8, 2.8], "LDA": [2.6, 2.6]}}, "soft_mode_along_a_b_c_per_cm": {"r²SCAN+rVV10": [81, 81, 252], "PBEsol": [80, 80, 241], "LDA": [86, 86, 245]}, "its_share_of_the_ions'_permittivity": {"r²SCAN+rVV10": [0.31, 0.31, 0.22], "PBEsol": [0.33, 0.33, 0.22], "LDA": [0.2, 0.2, 0.18]}, "the_cell's_lowest_and_highest_optical_vibration_per_cm": {"PBEsol": [80, 854]}, "gap_eV": {"r²SCAN+rVV10": 2.28, "PBEsol": 1.9, "LDA": 1.85, "HSE06": 3.5, "dielectric-dependent hybrid": 3.27}, "dielectric-dependent_hybrid's_share_of_exact_exchange": 0.147, "space_group": {"r²SCAN+rVV10": "C2/m", "PBEsol": "C2/m", "LDA": "C2/m"}, "a_b_c_A": {"r²SCAN+rVV10": [4.529, 4.529, 2.863], "PBEsol": [4.544, 4.544, 2.855], "LDA": [4.494, 4.494, 2.837]}, "angles_deg": {"r²SCAN+rVV10": [89.9, 89.9, 87.8], "PBEsol": [89.9, 89.9, 87.6], "LDA": [90.0, 90.0, 87.9]}, "volume_per_formula_unit_A3": {"r²SCAN+rVV10": 29.34, "PBEsol": 29.45, "LDA": 28.62}, "mean_polar_shift_of_Ti_along_a_b_c_A": {"r²SCAN+rVV10": [0.0, 0.0, 0.0], "PBEsol": [0.0, 0.0, 0.0], "LDA": [0.0, 0.0, 0.0]}, "as_a_film": {"normal_along_a_b_c": [0.71, 0.71, 0.0], "mean_stress_in_the_plane_GPa": {"r²SCAN+rVV10": -12.8, "PBEsol": -11.8, "LDA": -13.1}, "energy_over_the_stress-free_cell_meV_per_formula_unit": {"r²SCAN+rVV10": 47.3, "PBEsol": 44.5, "LDA": 47.1}}, "what_explains_them_in_r²SCAN+rVV10": {"by_element": {"Ti": {"mean_bond_A": 1.916, "shortest_bond_A": 1.836, "coordination": 5.6, "largest_shift_A": 0.23, "mean_PBEsol_born_charge_along_a_b_c_e": [5.64, 5.64, 7.01]}, "Si": {"mean_bond_A": 1.791, "shortest_bond_A": 1.774, "coordination": 6.0, "largest_shift_A": 0.0, "mean_PBEsol_born_charge_along_a_b_c_e": [4.65, 4.65, 5.27]}, "O": {"largest_shift_A": 0.16, "mean_PBEsol_born_charge_along_a_b_c_e": [-2.76, -2.76, -3.4]}}, "framework's_bonds": {"ideal": 48, "lost": 0, "new": 0}, "valence_edge": {"over_the_mean_potential_at_the_oxygen_cores_eV": 122.9, "elements'_shares": {"O": 0.97}}, "conduction_edge": {"over_the_mean_potential_at_the_oxygen_cores_eV": 125.18, "elements'_shares": {"Ti": 0.91, "O": 0.08}}}, "changes": {"from": "rutile TiO₂ with 1 Si for Ti in 8 formula units, as a (110) film at 0% biaxial strain", "1000 over the static permittivity normal to the film": {"r²SCAN+rVV10": 2.3, "PBEsol": 2.6, "LDA": 4.0, "methods_agree_on_the_sign": "yes"}, "1000 over the mean static permittivity": {"r²SCAN+rVV10": 8.3, "PBEsol": 9.1, "LDA": 8.8, "methods_agree_on_the_sign": "yes"}, "the permittivity between fields of ±1 MV/cm normal to the film": {"r²SCAN+rVV10": -14.0, "PBEsol": -12.3, "LDA": -21.8, "methods_agree_on_the_sign": "yes"}, "the gap, in eV": {"r²SCAN+rVV10": 0.06, "PBEsol": 0.04, "LDA": 0.04, "HSE06": 0.07, "dielectric-dependent hybrid": 0.13, "methods_agree_on_the_sign": "yes"}}, "r²SCAN+rVV10_structure": {"cell_A": [[4.617, 4.617, 0.004], [4.44, -4.44, 0.0], [-4.533, -0.093, -5.727]], "fractional_positions": {"Ti": "0.3374 0.8717 0.7434; 0.9126 0.3783 0.7566; 0.2697 0.2486 0.4971; 0.6250 0.1250 0.2500; 0.9803 0.0014 0.0029; 0.7162 0.7487 0.4973; 0.5338 0.5013 0.0027", "Si": "0.1250 0.6250 0.2500", "O": "0.3759 0.1800 0.7520; 0.3759 0.5720 0.7520; 0.0497 0.7370 0.4741; 0.4230 0.7396 0.4792; 0.1250 0.3336 0.2500; 0.1250 0.9164 0.2500; 0.2003 0.5130 0.0259; 0.8741 0.0700 0.7480; 0.8741 0.6780 0.7480; 0.5612 0.2534 0.5068; 0.9512 0.2490 0.4980; 0.6250 0.4277 0.2500; 0.2988 0.0010 0.0020; 0.6888 0.9966 0.9932; 0.6250 0.8223 0.2500; 0.8270 0.5104 0.0208"}}, "notes_on_the_results": {"doubts": ["The dopants have one of several orientations to the film, the same at every strain. In the stress-free cell, PBEsol's permittivity is 77.4 normal to this plane, and 77.4 to 101 over the planes that are equivalent without dopants or distortions."]}, "run_times": ["a search with the learned potential PET-MAD, 2 runs (24 atoms): 68 to 70 s each on 16 vCPUs (AMD EPYC, Intel Xeon).", "PBEsol relaxation in VASP, 5 runs (24 atoms): 164 to 534 s each on 16 vCPUs (AMD EPYC).", "PBEsol forces on displaced atoms in VASP, 8 runs (24 atoms): 578 to 1,154 s each on 16 vCPUs (AMD EPYC, Intel Xeon).", "r²SCAN+rVV10 relaxation in VASP, 2 runs (24 atoms): 950 to 1,075 s each on 16 vCPUs (AMD EPYC).", "PBEsol permittivity and Born charges by perturbation theory in VASP, 3 runs (24 atoms): 798 to 1,327 s each on 16 vCPUs (AMD EPYC).", "r²SCAN+rVV10 forces on displaced atoms in VASP, 9 runs (24 atoms): 610 to 892 s each on 16 vCPUs (AMD EPYC).", "r²SCAN+rVV10 relaxation under constant forces in VASP (24 atoms): 1,122 s on 16 vCPUs (AMD EPYC).", "r²SCAN+rVV10 levels on a fine mesh in VASP (24 atoms): 534 s on 16 vCPUs (AMD EPYC).", "PBEsol relaxation under constant forces in VASP (24 atoms): 340 s on 16 vCPUs (AMD EPYC).", "PBEsol levels on a fine mesh in VASP, 3 runs (24 atoms): 146 to 243 s each on 16 vCPUs (AMD EPYC, Intel Xeon).", "LDA relaxation in VASP, 2 runs (24 atoms): 214 to 269 s each on 16 vCPUs (Intel Xeon).", "LDA forces on displaced atoms in VASP, 4 runs (24 atoms): 231 to 892 s each on 16 vCPUs (AMD EPYC, Intel Xeon).", "LDA permittivity and Born charges by perturbation theory in VASP (24 atoms): 697 s on 16 vCPUs (AMD EPYC).", "LDA relaxation under constant forces in VASP (24 atoms): 297 s on 16 vCPUs (AMD EPYC).", "LDA levels on a fine mesh in VASP (24 atoms): 259 s on 16 vCPUs (AMD EPYC).", "HSE06 single point in VASP, 2 runs (24 atoms): 533 to 583 s each on 32 vCPUs (AMD EPYC).", "dielectric-dependent hybrid single point in VASP (24 atoms): 633 s on 32 vCPUs (AMD EPYC)."]}